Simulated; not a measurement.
{"formula": "ScSi2", "space_group": "I4_1/amd", "property": "orbital make-up of the electronic states", "method": {"name": "r²SCAN, with Löwdin's projections of the states", "program": "our DFT code", "known_error": "In our tests on 61 crystals, our DFT code and VASP agreed within 0.05 eV on a centre and 1 point on a share nine times in ten, but another choice of orbitals often changes a share by 10 to 60% of itself, and typically moves a centre by 0.1 eV, or by 0.3 for an early metal's d and 0.7 for a metal's p."}, "notes": ["Our DFT code projects the states on free atoms' orbitals, made orthogonal by Löwdin's method, and our own script averages over energy, so counts and shares are approximate.", "A shell's centre is the mean energy of the middle 80% of its filled states, over all its element's atoms, and its marks are the means around their 10% and 90% points. Its count includes its share of the bonds, so a formally empty shell has one too.", "Energies are from the Fermi level, and states are counted down to −17 eV. A shell may have gaps between its marks, so its centre is a mean and needn't be a level. Weight in a distant band can pull a mark far out, and the centre too.", "Densities of states are of both spins, and are converged to about 5%, except beside narrow peaks and in dips. Those at the Fermi level are averaged over about 0.1 eV, so beside a steep edge they take in its tail.", "The rest of the states lies in shells that aren't named, such as most elements' outer s, or in no orbital, as between the atoms. Most metals' empty p shells aren't projected on, so their neighbours' counts and shares take in part of that weight.", "The d shell of Sc is wide enough to take in part of the neighbours' states, so its weight in the filled states and at the Fermi level can be too high."], "structure": {"origin_choice": 2, "cell": {"a": 3.695, "c": 29.663}, "sites": [["Sc", "8e", 0, 0.25, 0.0519], ["Si", "4a", 0, 0.75, 0.125], ["Si", "4b", 0, 0.25, 0.375], ["Si", "8e", 0, 0.25, 0.2253]], "relaxed_in": "r²SCAN", "starting_structure": "a calculated one from the Alexandria database"}, "values": {"filled_shells": {"Sc 3d": {"electrons_per_atom": 2.1, "centre_eV": -2.02, "lower_mark_eV": -6.7, "upper_mark_eV": -0.3}, "Si 3p": {"electrons_per_atom": 2.9, "centre_eV": -3.22, "lower_mark_eV": -8.0, "upper_mark_eV": -0.8}}, "states_at_the_fermi_level_per_eV_per_atom": 0.4, "mean_states_per_eV_per_atom_in_ranges_from_the_fermi_level": {"−1.5 to 0 eV": 0.57, "−0.3 to 0 eV": 0.43, "0 to 0.3 eV": 0.35, "0 to 1.5 eV": 0.26}, "shares_at_the_fermi_level_percent": {"Sc 3d": 49, "Si 3p": 43, "the rest": 9}, "states_at_the_fermi_level_per_eV_per_atom_of_its_element": {"Sc 3d": 0.59, "Si 3p": 0.26}}, "ground_state": {"method": "r²SCAN", "program": "our DFT code", "energy_above_hull_meV_per_atom": 76, "magnetic_order": "none"}, "notes_on_the_results": {"notes": ["Within 1.5 eV of the Fermi level the density of states, per eV and atom and averaged over about 0.1 eV, is highest (0.76) at −1.10 eV. Within 1.5 eV of the Fermi level it is lowest (0.14) at +1.00 eV."]}, "run_times": {"this_property": ["Our DFT code, r²SCAN single point with density of states (12 atoms, 10×10×10 k-mesh, 18×18×18 k-mesh for the density of states): 24 s on 16 vCPUs (AMD EPYC)."]}}